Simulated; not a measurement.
{"formula": "BaNiB2O5", "space_group": "P1", "property": "relaxed structure and formation energy", "method": {"name": "r²SCAN+U (U = 2.4 eV on Ni)", "program": "dft", "known_error": "On oxides and halides with a U in our tests, it missed measured formation enthalpies by 0.03 eV per atom and volumes by 1% on average. Its competing phases and elements may have used any of our builds. Put on one zero, their energies agreed within 0.13 meV per atom in nine of ten, but about one magnetic run in fifty ended in another state."}, "notes": ["A learned potential took the relaxation's first steps, and DFT finished it. No distortion of lower symmetry was looked for, except any that an order of spins or orbitals brings, so the crystal may be unstable against one.", "The hull is built from a list of measured and predicted phases of these elements, in the same method. Most of those were relaxed by a learned potential and then loosely by DFT, which in a few left the potential's cell as it was.", "The energies of the metals with a U, and of O₂, F₂ and Cl₂, each have a shift that is fitted to measured formation enthalpies.", "A label such as B1 counts that element's sites, in the structure's order.", "The formation energy is relative to bcc Ba, Ni's fitted energy, α-rhombohedral B and O₂'s fitted energy.", "Our list of phases has no other structure of this formula, so none was compared.", "Its gap is called direct or indirect in the zone of the magnetic cell, which is twice as large as the crystal's primitive cell and folds its bands.", "In our tests on oxides of divalent Mn or Ni, the gap in r²SCAN with a U was mostly too narrow, by up to 1.8 eV.", "r²SCAN+U can choose the wrong magnetic order, or give one to a crystal that really has none.", "With a U, an order of the d orbitals can distort a crystal far more than it really does."], "caution": "Some of these results are doubtful; see the notes after them.", "values": {"formation_energy_eV_per_atom": -2.538, "energy_above_hull_meV_per_atom": 59, "band_gap_eV": 3.14, "gap_is_direct": false, "least_direct_gap_eV": 3.19, "density_g_per_cm3": 4.21, "volume_Å3_per_atom": 13.06, "magnetic_order": "antiferromagnetic", "kind_of_order_is_decided_in_this_method": true, "net_moment_μB_per_formula_unit": 0.0, "dimensions_of_bonding": 3, "is_polar": true, "nearest_neighbours_Å": {"B–O": 1.36, "Ni–O": 1.94, "Ba–O": 2.71}, "neighbours": {"Ba": "10 O at 2.71 to 3.08 Å", "Ni": "4 O (1 at 1.94, 2 at 1.95 and 1 at 1.98 Å) [NiO₄, with angles of 94 to 149°]", "B1 and B2": "3 O at 1.36 to 1.42 Å", "O1, O2 and O5": "1 B at 1.36 Å, 1 Ni at 1.95 to 1.98 Å (B–O–Ni 113 to 125°) and 2 Ba at 2.75 to 3.08 Å", "O3": "2 B at 1.42 Å (127° apart) and 2 Ba at 2.92 and 3.04 Å", "O4": "1 B at 1.36 Å, 1 Ni at 1.94 Å (B–O–Ni 123°) and 2 Ba at 2.71 and 2.72 Å"}, "shortest_distances_of_other_pairs_Å": {"Ba–B": 3.24, "Ba–Ni": 3.6}, "lowest_mixture_of_other_formulas": [{"formula": "BaB2O4", "space_group": "P2_1/c", "share_of_atoms": 0.778, "formation_energy_eV_per_atom": -2.987, "structure_is_from": "our own calculations"}, {"formula": "NiO", "space_group": "Fm-3m", "share_of_atoms": 0.222, "formation_energy_eV_per_atom": -1.234, "structure_is_from": "the Materials Project"}], "energy_above_that_mixture_meV_per_atom": 59}, "structure": {"cell": {"a": 4.063, "b": 5.517, "c": 5.648, "alpha": 110.34, "beta": 95.99, "gamma": 93}, "sites": [["Ba", "1a", 0, 0, 0], ["Ni", "1a", 0.5416, 0.3987, 0.5876], ["B", "1a", 0.3749, 0.8679, 0.4817], ["B", "1a", 0.6103, 0.5191, 0.132], ["O", "1a", 0.2265, 0.0924, 0.5319], ["O", "1a", 0.4104, 0.7485, 0.6553], ["O", "1a", 0.498, 0.7671, 0.2434], ["O", "1a", 0.5579, 0.3284, 0.228], ["O", "1a", 0.7781, 0.4779, 0.9282]], "relaxed_in": "r²SCAN+U (U = 2.4 eV on Ni)", "before_relaxation": {"source": "a calculated one from the Open Quantum Materials Database", "space_group": "C2", "cell": {"a": 6.446, "b": 9.107, "c": 3.942, "beta": 97.33}, "sites": [["Ba", "2a", 0, 0, 0], ["Ni", "2b", 0, 0.5989, 0.5], ["B", "4c", 0.1738, 0.3073, 0.3821], ["O", "2b", 0, 0.2363, 0.5], ["O", "4c", 0.195, 0.724, 0.7849], ["O", "4c", 0.2103, 0.4534, 0.4341]]}}, "notes_on_the_results": {"notes": ["The lowest orders that were compared lie within 1 meV per magnetic atom of each other, so in this method the crystal would order only below about 10 K, if at all, unless other pairs of spins couple more strongly.", "The crystal's relaxation began in space group C2 with 9 atoms in the primitive cell, and didn't keep that symmetry.", "Through its 10 O, Ba shares faces with 2 Ba, edges with 2 Ni and 4 B, and corners with 4 Ba, 4 Ni and 4 B. Through its 4 O, Ni shares edges with 2 Ba, and corners with 4 Ba and 4 B. Through its 3 O, each B shares edges with 2 Ba, and corners with 2 Ba, 2 Ni and 1 B (B–O–B 127°).", "The BaB₂O₄ in the mixture lies 8 meV per atom below a measured form, which is in space group R3c (COD 2015570).", "Occupations of the d shells' natural orbitals, out of 1 for each spin, with U = 2.4 eV on Ni: Ni, majority 1.00 × 3, 0.99 × 2 and minority 1.00 × 2, 0.99, 0.17, 0.09.", "The electrons with a U may settle in several states, and this is the lowest that a search found in this cell. The orbitals with a U have less symmetry than the starting structure, and the atoms were free to follow."]}, "run_times": {"relaxation_and_ground_state": ["The learned potential PET-OMat, first guess at the structure, which DFT may not use (9 atoms): 10 s on 4 vCPUs (AMD EPYC).", "r²SCAN+U single point (9 atoms, 80 k-points, spin-polarised): 34 s on 4 vCPUs (AMD EPYC).", "r²SCAN+U search for the lowest filling of the orbitals, 3 runs (spin-polarised, light settings): from 19 s to 64 s (both of those: 9 atoms, 24 k-points) on 4 vCPUs (AMD EPYC), summing to 1.9 min.", "r²SCAN+U single point, 24 runs: from 7 s (9 atoms, 48 k-points, light settings) to 32 s (9 atoms, 80 k-points, spin-polarised) on 4 vCPUs (AMD EPYC), summing to 8.0 min.", "r²SCAN+U single point, 3 runs (spin-polarised): from 25 s (9 atoms, 360 k-points) to 41 s (18 atoms, 192 k-points) on 16 vCPUs (AMD EPYC), summing to 96 s.", "r²SCAN+U relaxation, 2 runs (9 atoms, 80 k-points, spin-polarised): 11 s (3 steps) and 18 s (7 steps) on 16 vCPUs (AMD EPYC).", "r²SCAN+U single point with band energies, 2 runs (18 atoms, 192 k-points, spin-polarised): 37 s (bands at 60 k-points) and 72 s (bands at 177 k-points) on 16 vCPUs (AMD EPYC).", "Together these used 1.8 vCPU-hours."]}}